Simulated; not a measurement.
{"formula": "AgFe2S3", "space_group": "Cmce", "property": "a calculation that gave no result", "of": {"calculation": "magnetocrystalline anisotropy", "settings": {"functional": "r2SCAN", "self-consistent": false}}, "method": {"name": "magnetocrystalline anisotropy, for the crystal as relaxed in r²SCAN", "program": "dft"}, "notes": ["The remaining notes are on the crystal's structure and ground state.", "A real form can lie above another if it is made at high pressure or temperature. DFT can also misrank two forms, as r²SCAN puts rutile above anatase, and hcp Co above bcc.", "r²SCAN's large moments can open a gap in a chalcogenide or pnictide of Fe, Co or Ni that is really a metal, as FeSe is, though a real gap may also be over twice as wide.", "r²SCAN can choose the wrong magnetic order, or give one to a crystal that really has none."], "structure": {"cell": {"a": 11.589, "b": 6.589, "c": 12.943}, "sites": [["Ag", "8f", 0, 0.1451, 0.1956], ["Fe", "16g", 0.1648, 0.1592, 0.4372], ["S", "8f", 0, 0.2082, 0.876], ["S", "16g", 0.1768, 0.172, 0.6144]], "relaxed_in": "r²SCAN", "starting_structure": "a measured one from the Crystallography Open Database"}, "ground_state": {"method": "r²SCAN", "program": "dft", "energy_above_hull_meV_per_atom": 6, "magnetic_order": "antiferromagnetic"}, "notes_on_the_results": {"notes": ["The anisotropy is not settled, since spin–orbit coupling cants the spins or mixes the levels too strongly for second variation to hold. Second variation gives K = 1.22 MJ/m³, which isn't given as a value. Spin–orbit coupling is added to the collinear state by second variation. In r²SCAN the spin moments within atomic spheres are Fe ±3.21, S2 ±0.05 μB. Without spin–orbit coupling, and on a rough k-mesh, the gap is about 0.9 eV. The finest k-mesh has 256 points, with 263 empty bands and a smearing of 0.05 eV.", "The remaining notes are on the crystal's structure and ground state.", "The crystal lies 6 meV per atom above another structure of this formula, a measured one (COD 9013697) in space group P2_1/c."]}, "run_times": {"this_calculation": ["r²SCAN single point with force-theorem magnetic anisotropy, 2 runs (24 atoms, 32 k-points, spin-polarised): 2.0 min and 7.6 min (256-point k-mesh for the non-self-consistent bands) on 16 vCPUs (AMD EPYC).", "pymatgen, Ewald sums of magnetic dipoles: 1 s on 4 vCPUs (AMD EPYC).", "Together these used 2.6 vCPU-hours."]}}